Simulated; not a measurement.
{"formula": "Li2Cu2NpSe4", "space_group": "C2/m", "property": "magnetic ordering temperature, exchange couplings and magnons", "method": {"name": "r²SCAN linear response, with a classical Monte Carlo", "program": "The DFT code and UppASD 6.0.2", "known_error": "Our tests had too few crystals with such spins to give its error."}, "notes": ["These values belong to the calculated collinear order, which may well not be the real one, and another order would have others.", "The spins are turned slightly, with all the electrons free to relax, and the energy is mapped on E = −Σ J e·e over pairs of unit vectors, so a positive J favours parallel spins.", "The response is on a k-mesh of 108 points, with 192 empty bands and a smearing of 0.05 eV.", "The Curie–Weiss temperature is much rougher than an ordering temperature, and can have the wrong sign where couplings compete.", "With the same couplings, quantum spins S would have mean-field and Curie–Weiss temperatures (S + 1)/S times as large as these classical ones.", "The remaining notes are on the crystal's structure and ground state.", "A partly filled 5f shell has several states in r²SCAN, and a calculation can end in one that is up to 0.1 eV per atom above the lowest, with another gap and another ranking of the magnetic orders.", "The ground state's moments on neptunium are the spins alone, without the orbital moments that spin–orbit coupling brings. The real moments on neptunium, and their order, may be quite different, or they may vanish.", "r²SCAN puts the filled 5f levels of neptunium too high and the empty ones too low, so the real gap may be much wider than r²SCAN's.", "The ground state's two gaps alone don't show whether spin–orbit coupling has inverted the bands.", "With spin–orbit coupling a gap in r²SCAN is usually too narrow, unless the bands are inverted, so it needn't be nearer the real one than the gap without.", "r²SCAN can choose the wrong magnetic order, or give one to a crystal that really has none."], "caution": "Some of these results are doubtful; see the notes after them.", "values": {"neel_temperature_K": null}, "structure": {"cell": {"a": 14.657, "b": 3.935, "c": 7.702, "beta": 121.86}, "sites": [["Li", "4i", 0.1388, 0, 0.561], ["Cu", "4i", 0.318, 0, 0.0187], ["Np", "2a", 0, 0, 0], ["Se", "4i", 0.2267, 0, 0.2135], ["Se", "4i", 0.491, 0, 0.7257]], "relaxed_in": "r²SCAN", "starting_structure": "a calculated one from the Alexandria database"}, "ground_state": {"method": "r²SCAN", "program": "dft", "energy_above_hull_meV_per_atom": 13, "magnetic_order": "antiferromagnetic", "kind_of_order_is_decided_in_this_method": false}, "notes_on_the_results": {"notes": ["Because of the f moments of Np, none of the figures below is given as a value.", "In this calculation it is an insulator, with a gap of 0.40 eV. That is judged on a k-mesh, between whose points so narrow a gap may close. Its spins are Np 3.01 μB, with what they induce around them. Spin–orbit coupling is left out, and the functional describes the f moments of Np badly, so what follows may be far from the truth.", "The chief couplings in meV, each with the first atom's number of such neighbours and how their spins lie: Np–Np +1.29 (2 at 3.93 Å, parallel), −0.35 (4 at 7.57 Å, opposed), −0.12 (4 at 7.59 Å, parallel), −0.69 (2 at 7.70 Å, opposed), −0.75 (2 at 7.87 Å, parallel), +0.12 (4 at 8.65 Å, opposed).", "All of one atom's couplings add up to: Np +3.14 meV. In such a sum each counts as positive where it favours this order. The model fades them out between 7 and 14 Å, and each sum is of the faded ones, though the chief couplings are given whole. In the model, parallel spins lie 2.3 meV per spin above this order, with the structure held.", "Cooled in UppASD, the model ends in a spiral or canted state, 0.42 meV per spin below this order. That gain is 21.0% of the cooled state's energy. In that state the Np–Np pairs at 3.93 Å that are parallel in this order have a mean cosine of +0.45, and the Np–Np pairs at 7.87 Å that are parallel in this order have a mean cosine of −0.60.", "In a classical Monte Carlo (UppASD) the cooled state orders at 8.4 K, against 15 K in mean field. That state isn't the collinear order that was calculated. Couplings from small turns may not hold so far from the calculated order, so they suggest only that turning some spins would lower it. The Curie–Weiss temperature is −5.9 K for these classical spins.", "In our tests this response put near neighbours' couplings up to about 4 meV too far in favour of the order that it started from. With couplings as weak as these, that can decide whether the order is stable, and raise its temperature and its magnons' energies and speeds.", "The remaining notes are on the crystal's structure and ground state.", "The magnetic order is undecided, since the states that were compared may fill their orbitals differently."]}, "run_times": {"this_property": ["r²SCAN single point (18 atoms, 48 k-points, spin-polarised, light settings): 54 s on 16 vCPUs (AMD EPYC).", "r²SCAN single point with exchange couplings (18 atoms, 108 k-points, spin-polarised): 11 min on 32 vCPUs (Intel Xeon).", "UppASD, classical Heisenberg Monte Carlo temperature scan with the model's ground state (2 spins and 54 couplings per cell, supercells of some thousands of spins): 74 s on 16 vCPUs (Intel Xeon).", "Together these used 6.6 vCPU-hours."]}}